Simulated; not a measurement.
{"formula": "LuPO4", "space_group": "I4_1/amd", "property": "the elastic constants, and the bulk, shear and Young's moduli", "method": {"name": "small strains, starting from the crystal as relaxed in LAK", "program": "VASP 6.6.1", "run_in": "LAK", "as_run": ["VASP strained the relaxed crystal, in LAK."], "in_general": "The cell is strained slightly along each independent direction, its atoms are relaxed, and the elastic constants are read from the stresses, in the ground state's own method and magnetic order. The moduli are Hill's means for a dense polycrystal at 0 K. They say how a perfect crystal gives at first, and nothing of when it yields or breaks. Our DFT code, VASP or ABINIT gives the forces and stresses, and our own scripts fit the constants to them. Outside our DFT code they also relax the atoms, and they correct VASP's stress for its cutoff."}, "notes": ["VASP strained the relaxed crystal, in LAK."], "caution": "Some of these results are doubtful; see the notes after them.", "values": {"bulk_modulus_in_GPa": 170, "shear_modulus_in_GPa": 78, "Young's_modulus_in_GPa": 203}, "structure": {"origin_choice": 2, "cell": {"a": 6.83, "c": 5.989}, "sites": [["Lu", "4a", 0, 0.75, 0.125], ["P", "4b", 0, 0.25, 0.375], ["O", "16h", 0, 0.0743, 0.2139]], "relaxed_in": "LAK", "starting_structure": "a measured one from the Crystallography Open Database"}, "notes_on_the_results": {"notes": ["Elastic constants in GPa (atoms relaxed under strains of about 1%, x along a and y in the plane of a and b): C₁₁ = 322, C₁₂ = 34.6, C₁₃ = 110, C₃₃ = 413, C₄₄ = 87.0, C₆₆ = 24.2.", "A polycrystal, by Hill's mean: bulk modulus 170 GPa, shear modulus 77.9 GPa, Young's modulus 203 GPa, Poisson's ratio 0.30. The crystal is so anisotropic that the mean is only a rough guide, since Reuss's and Voigt's bounds put the shear modulus between 62.6 and 93.1 GPa."]}, "run_times": {"this_calculation": ["The learned potential PET-OMat, finite-difference Hessian to precondition DFT's relaxation, 4 runs (12 atoms): 12 to 14 s each on 4 vCPUs (Intel Xeon), summing to 53 s.", "VASP, LAK relaxation in a fixed cell for the elastic constants, 4 runs (12 atoms, 5×5×5 k-mesh): from 4.4 min (3 steps) to 9.3 min (6 steps) on 16 vCPUs (AMD EPYC), summing to 27 min.", "Together these used 7.3 vCPU-hours."]}}